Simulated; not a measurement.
{"formula": "Ru2Rh3Pt3", "space_group": "Immm", "property": "optical response and colour of a metal", "method": {"name": "r²SCAN", "program": "dft", "known_error": "In our tests on 21 metals, its reflectance near 633 nm missed the measured one by 4 percentage points in the median, but by 19 to 28 in copper, TiN and AuAl₂, and in an earlier test by 38 in VN."}, "notes": ["The spectrum is that of independent particles, without local fields or spin–orbit coupling. The free electrons' damping isn't calculated, but taken as 0.1 eV. The transitions between bands are smeared by 0.1 eV, and their lifetimes, which would smooth peaks and dips, are left out.", "A reflectance is a flat surface's at normal incidence, and the colour is that of its mirror reflection in daylight. They and ε are means over polarisations. The film is free-standing and has that mean ε, and the sunlight is AM1.5G. The sphere is far smaller than the wavelength, and a value for a range is a mean over photon energy.", "The lowest plasmon is taken as the first energy at which ε₁ rises through zero with an ε₂ under 2, or under 5 if that zero is sharp."], "values": {"unscreened_plasma_energy_of_free_electrons_eV": 6.86, "least_unscreened_plasma_energy_over_polarisations_eV": 6.04, "polarisation_of_plasmon_and_onset": "along b", "lowest_plasmon_eV": null, "interband_onset_eV": null, "reflectance_percent": {"450 nm": 75, "550 nm": 78, "633 nm": 79, "650 nm": 80}, "permittivity_at_633_nm": {"ε1": -30, "ε2": 31}, "interband_ε2": {"0.5 eV": 275, "0.75 eV": 162, "1 eV": 79, "1.25 eV": 54, "1.5 eV": 41, "2 eV": 30, "3 eV": 17, "5 eV": 4.3}, "plasmonic_quality_−ε1/ε2_at_633_nm": 0.98, "colour_CIELAB": {"L*": 91, "a*": 0, "b*": 2, "C*": 2}, "sunlight_absorbed_by_an_opaque_piece_percent": 18, "daylight_through_a_10_nm_film_percent": 11, "width_of_hyperbolic_range_eV": 0.0, "absorption_of_a_small_sphere_in_water_um2_per_um3": {"400 to 700 nm": 7.0, "700 to 1350 nm": 1.4}, "mean_interband_ε2_from_800_to_2500_nm": 108}, "structure": {"cell": {"a": 3.829, "b": 3.83, "c": 15.519}, "sites": [["Ru", "4i", 0, 0, 0.2506], ["Rh", "2a", 0, 0, 0], ["Rh", "4j", 0.5, 0, 0.3696], ["Pt", "2c", 0.5, 0.5, 0], ["Pt", "4j", 0.5, 0, 0.1283]], "relaxed_in": "r²SCAN", "starting_structure": "a calculated one from the Alexandria database"}, "ground_state": {"method": "r²SCAN", "program": "dft", "energy_above_hull_meV_per_atom": 9, "magnetic_order": "none"}, "notes_on_the_results": {"notes": ["The free electrons' plasma energy is 6.86 eV (7.2 along a, 7.3 along b and 6.0 along c). The plasmon is given for light polarised along b, where the crystal conducts best. That polarisation's ε₁ first rises through zero at 8.82 eV, but with an ε₂ of 2.3 that is too damped to count as a plasmon. With such a loss a zero counts only if its width is under a fifth of its energy, and this one's width is 3.35 eV. That polarisation has no plasmon up to 24 eV.", "For light polarised along b, the ε₂ of the transitions between bands is already over 1 at 0.3 eV, the lowest energy that is looked at, so no onset is given.", "The absorption of a small sphere of it in water has no strong, clear peak between 0.5 and 5 eV, but rises to 85 μm² per μm³ by 5 eV. The sphere's plasmon needs ε₁ near −3.5 and a small ε₂."]}, "run_times": {"this_property": ["r²SCAN single point with independent-particle optics (8 atoms, 512 k-points, 148 bands, k·p interpolation between the k-points): 3.0 min on 4 vCPUs (AMD EPYC)."]}}